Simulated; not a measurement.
{"formula": "VMoRh", "space_group": "P4/nmm", "property": "Bader charges", "method": {"name": "r²SCAN, with Bader's analysis of the density", "program": "our DFT code", "known_error": "In our tests on over 100 crystals, our DFT code's and VASP's mean charges of an element differed by 0.01 e in the median, and by about 0.3 e at most, in perchlorates, where our DFT code's match a calculation with all the electrons."}, "notes": ["A Bader charge is not an oxidation state: in a salt it's usually smaller, and in an alloy it also counts how the atoms share the space.", "Our own script averages the atoms' charges, and gives any maximum of the density on a bond between two like atoms of a non-metal or metalloid to those atoms.", "Electrons between the atoms, as in an electride, count as an atom's unless the density has a maximum there."], "structure": {"origin_choice": 2, "cell": {"a": 3.079, "c": 9.078}, "sites": [["V", "2c", 0.25, 0.25, 0.2376], ["Mo", "2c", 0.25, 0.25, 0.5833], ["Rh", "2c", 0.25, 0.25, 0.8956]], "relaxed_in": "r²SCAN", "starting_structure": "a calculated one from the Alexandria database"}, "values": {"mean_charges_e": {"V": 1.02, "Mo": -0.18, "Rh": -0.84}, "mean_basin_volumes_Å3": {"V": 9.8, "Mo": 16.1, "Rh": 17.2}}, "ground_state": {"method": "r²SCAN", "program": "our DFT code", "energy_above_hull_meV_per_atom": 48, "magnetic_order": "none"}, "run_times": {"this_property": ["Our DFT code, r²SCAN single point with Bader charges (6 atoms, 1,014 k-points): 19 s on 4 vCPUs (Intel Xeon)."]}}